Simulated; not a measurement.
{"formula": "Ag2MnO2(PO4)", "space_group": "C2/m", "property": "electric field gradients and quadrupole couplings", "method": {"name": "r²SCAN+U (U = 1.7 eV on Mn)", "program": "dft", "known_error": "In our tests on 74 crystals, none a known magnet or with a U, 83 quadrupole couplings lay typically 10% from the measured ones, but small ones can be far off, and in four salts with nearly degenerate d orbitals Fe's Mössbauer splittings were mostly 1.6 to 3 times too large."}, "notes": ["The gradients are for atoms at rest. Vzz is the tensor's principal value of largest size. A coupling is the size of eQVzz/h, for the isotope's tabulated quadrupole moment Q (Stone, IAEA, INDC(NDS)-0833, 2021). A site's number counts its element's sites in the structure's order.", "The gradients are those of the magnetic state, whose order, uneven filling of the orbitals or slight distortion can give a site a gradient or an asymmetry that the structure's symmetry forbids. Where it makes a site's atoms differ, the largest is given. An NQR line leaves out the hyperfine field of that order, which would split it.", "The remaining notes are on the crystal's structure and ground state.", "r²SCAN+U can choose the wrong magnetic order, or give one to a crystal that really has none."], "caution": "Some of these results are doubtful; see the notes after them.", "values": {"sites": {"Ag": {"Vzz_1e21_V_per_m2": -5.9, "asymmetry": 0.8}, "Mn": {"Vzz_1e21_V_per_m2": 6.88, "asymmetry": 0.85, "Vzz_axis": "along b (towards a neighbouring O)", "isotope": "55Mn", "quadrupole_coupling_size_MHz": 54.9, "highest_NQR_line_MHz": 14.9}, "P": {"Vzz_1e21_V_per_m2": 0.93, "asymmetry": 0.19}, "O1": {"Vzz_1e21_V_per_m2": 8.38, "asymmetry": 1.0, "isotope": "17O", "quadrupole_coupling_size_MHz": 5.19, "highest_NQR_line_MHz": 1.37}, "O2": {"Vzz_1e21_V_per_m2": -10.4, "asymmetry": 0.75, "isotope": "17O", "quadrupole_coupling_size_MHz": 6.42, "highest_NQR_line_MHz": 1.77}, "O3": {"Vzz_1e21_V_per_m2": 8.44, "asymmetry": 0.55, "isotope": "17O", "quadrupole_coupling_size_MHz": 5.22, "highest_NQR_line_MHz": 1.49}, "O4": {"Vzz_1e21_V_per_m2": 7.02, "asymmetry": 0.87, "isotope": "17O", "quadrupole_coupling_size_MHz": 4.35, "highest_NQR_line_MHz": 1.18}, "O5": {"Vzz_1e21_V_per_m2": 10.2, "asymmetry": 0.84, "isotope": "17O", "quadrupole_coupling_size_MHz": 6.28, "highest_NQR_line_MHz": 1.71}}}, "structure": {"cell": {"a": 12.725, "b": 6.348, "c": 5.935, "beta": 88.51}, "sites": [["Ag", "8j", 0.1362, 0.237, 0.0927], ["Mn", "4i", 0.1061, 0, 0.5624], ["P", "4i", 0.3517, 0, 0.3625], ["O", "4i", 0.0219, 0, 0.2969], ["O", "4i", 0.1784, 0, 0.8215], ["O", "4i", 0.2308, 0, 0.338], ["O", "4i", 0.4039, 0, 0.126], ["O", "8j", 0.1137, 0.3041, 0.507]], "relaxed_in": "r²SCAN+U (U = 1.7 eV on Mn)", "starting_structure": "a calculated one from the Open Quantum Materials Database"}, "ground_state": {"method": "r²SCAN+U", "program": "dft", "energy_above_hull_meV_per_atom": 90, "magnetic_order": "ferromagnetic", "kind_of_order_is_decided_in_this_method": false}, "notes_on_the_results": {"notes": ["By Löwdin's projections, Mn's d orbitals hold 4.96 electrons, and dxy + dx²−y² − (dxz + dyz)/2 − dz² is +0.13, with z along the axis of Vzz. These counts move charge from anions to cations, so they compare only between sites with like neighbours, and to about 0.03 electron. A positive imbalance makes Vzz more positive, but uneven p orbitals, which aren't counted, often outweigh it.", "At Ag, P, O1, O2, O3, O4 and O5, a coarser mesh of k-points may change the gradient by up to a quarter, or by 0.04 × 10²¹ V/m² where it is small.", "Where the asymmetry is near 1, Vzz's sign and axis say little.", "The remaining notes are on the crystal's structure and ground state.", "Started from a learned potential's guess instead, DFT relaxes the crystal into another form, with space group C2/m and 12.13 Å³ per atom, which is 6 meV per atom lower, and which the energy above the hull doesn't count.", "The electrons with a U may settle in several states, and this is the lowest that a search found in this cell.", "The crystal comes out as a metal with its U, which suits insulators: a U favours moments, and an order of charges or orbitals that would open a gap can be missed."]}, "run_times": {"this_property": ["r²SCAN+U single point with electric field gradients, 2 runs (20 atoms, spin-polarised): 1.7 min (384 k-points) and 2.3 min (864 k-points) on 16 vCPUs (AMD EPYC).", "r²SCAN+U single point (20 atoms, 400 k-points, spin-polarised): 1.8 min on 16 vCPUs (AMD EPYC).", "Together these used 93 vCPU-minutes."]}}